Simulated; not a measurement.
{"formula": "CoFe2O4", "space_group": "Imma", "property": "the elastic constants, and the bulk, shear and Young's moduli", "method": {"name": "small strains, starting from the crystal as relaxed in r²SCAN+rVV10", "program": "our DFT code", "run_in": "r²SCAN+rVV10", "as_run": ["Our DFT code strained the relaxed crystal, in r²SCAN+rVV10."], "in_general": "The cell is strained slightly along each independent direction, its atoms are relaxed, and the elastic constants are read from the stresses, in the ground state's own method and magnetic order. The moduli are Hill's means for a dense polycrystal at 0 K. They say how a perfect crystal gives at first, and nothing of when it yields or breaks. Our DFT code, VASP or ABINIT gives the forces and stresses, and our own scripts fit the constants to them. Outside our DFT code they also relax the atoms, and they correct VASP's stress for its cutoff.", "caveats": ["The ground state's runs didn't search the filling of the open d or f shell, so a state of lower energy, perhaps with a gap, may have been missed.", "The real crystal is a cubic spinel that is mostly inverse, with Co and Fe mixed on the octahedral sites. This is an ordered model of the wholly inverse one, in Imma, whose a and b axes lie at 45° to the cube's."]}, "notes": ["Our DFT code strained the relaxed crystal, in r²SCAN+rVV10."], "values": {"bulk_modulus_in_GPa": null, "shear_modulus_in_GPa": null, "Young's_modulus_in_GPa": null}, "structure": {"cell": {"a": 5.89, "b": 5.852, "c": 8.342}, "sites": [["Co", "4a", 0, 0, 0], ["Fe", "4c", 0.25, 0.25, 0.25], ["Fe", "4e", 0, 0.25, 0.6216], ["O", "8h", 0, 0.0137, 0.2497], ["O", "8i", 0.2415, 0.25, 0.0085]], "relaxed_in": "r²SCAN+rVV10", "starting_structure": "a guess, made by putting its elements into the structure of NiFe2O4 from the Materials Project"}, "notes_on_the_results": {"notes": ["Stiffness: no result. A strained cell's electrons did not reach self-consistency."]}, "run_times": {"this_calculation": ["Our DFT code, r²SCAN+rVV10 relaxation in a fixed cell for the elastic constants (14 atoms, 12×12×12 k-mesh, spin-polarised, 5 steps): 11 min on 16 vCPUs (AMD EPYC).", "Our DFT code, r²SCAN+rVV10 relaxation in a fixed cell for the elastic constants, with its SCF unconverged, 4 runs (14 atoms, 12×12×12 k-mesh, spin-polarised): 7.6 to 31 min each on 16 vCPUs, summing to 63 min.", "Together these used 20 vCPU-hours."]}}